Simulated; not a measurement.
{"formula": "CsMoO(P2O7)", "space_group": "P2_1/c", "property": "magnetic ordering temperature, exchange couplings and magnons", "method": {"name": "r²SCAN+U (U = 2.7 eV on Mo) fit to collinear orders' energies, with a classical Monte Carlo", "program": "The DFT code and UppASD 6.0.2", "known_error": "On oxides and fluorides with a U it was mostly too low, and came within a quarter of the measured ordering temperature for 7 of 9 in our first test but only 1 of 11 in a second, where it gave 0.1 to 2 times the measured one, and it was far too high for a ferromagnetic iodide."}, "notes": ["The couplings are from the energies of collinear orders, with the relaxed crystal held. 14 runs were made, in cells of up to 96 atoms. The k-meshes have 6 to 12 points.", "The magnons are from linear spin-wave theory without anisotropy.", "The Curie–Weiss temperature is much rougher than an ordering temperature, and can have the wrong sign where couplings compete.", "A coupling's neighbours are the number of such pairs that an atom of its first site has, on average.", "With the same couplings, quantum spins S would have mean-field and Curie–Weiss temperatures (S + 1)/S times as large as these classical ones.", "With a U the couplings and magnons may still be too strong. Classical spins order too low, which can hide that in the temperature.", "The remaining notes are on the crystal's structure and ground state.", "The gap in r²SCAN+U may be too narrow, but a U on Mo or W can also open a gap in a crystal that is really a metal.", "r²SCAN+U can choose the wrong magnetic order, or give one to a crystal that really has none.", "A U can give moments to a compound with one d electron that really has none, as it does the metal SrVO₃, and VO₂, whose ions really pair."], "caution": "Some of these results are doubtful; see the notes after them.", "structure": {"cell": {"a": 5.16, "b": 11.869, "c": 12.99, "beta": 111.51}, "sites": [["Cs", "4e", 0.2193, 0.1557, 0.4497], ["Mo", "4e", 0.4507, 0.5492, 0.6895], ["P", "4e", 0.0418, 0.6719, 0.8069], ["P", "4e", 0.1388, 0.6006, 0.4165], ["O", "4e", 0.1296, 0.6975, 0.33], ["O", "4e", 0.1483, 0.6046, 0.91], ["O", "4e", 0.161, 0.0684, 0.1014], ["O", "4e", 0.1617, 0.6435, 0.7184], ["O", "4e", 0.279, 0.1783, 0.7486], ["O", "4e", 0.2876, 0.5065, 0.3817], ["O", "4e", 0.2894, 0.6444, 0.5322], ["O", "4e", 0.4453, 0.5278, 0.1944]], "relaxed_in": "r²SCAN+U (U = 2.7 eV on Mo)", "starting_structure": "a measured one from the Crystallography Open Database"}, "values": {"neel_temperature_K": null, "mean_field_temperature_K": 7.2, "curie_weiss_temperature_K": -5.8, "model_keeps_the_order": true, "magnon_bandwidth_meV": 4.1, "fastest_magnon_speed_km_per_s": 2.6, "slowest_magnon_speed_km_per_s": 0.26, "mean_spins_with_what_they_induce_μB": {"Mo": 1.0}, "chief_couplings": [{"pair": "Mo–Mo", "distance_Å": 5.16, "neighbours": 2, "spins": "opposed", "J_meV": -0.85}, {"pair": "Mo–Mo", "distance_Å": 5.26, "neighbours": 1, "spins": "parallel", "J_meV": 0.18}, {"pair": "Mo–Mo", "distance_Å": 5.52, "neighbours": 1, "spins": "opposed", "J_meV": 0.03}, {"pair": "Mo–Mo", "distance_Å": 6.11, "neighbours": 2, "spins": "opposed", "J_meV": -0.01}, {"pair": "Mo–Mo", "distance_Å": 7.96, "neighbours": 2, "spins": "parallel", "J_meV": 0.0}, {"pair": "Mo–Mo", "distance_Å": 8.06, "neighbours": 2, "spins": "opposed", "J_meV": 0.0}]}, "ground_state": {"method": "r²SCAN+U", "program": "dft", "energy_above_hull_meV_per_atom": 0, "magnetic_order": "antiferromagnetic"}, "notes_on_the_results": {"notes": ["They are fitted to E = −Σ J e·e over pairs of unit vectors, so a positive J favours parallel spins. There are 7 couplings, out to 8.1 Å, which take in those of longer bonds. Of the couplings, 1 is too small to tell from none, and taken as none. The fit has no separate term for 2 bonds within that reach, the shortest at 8.04 Å, so their couplings are either missing or taken in by others. The fit misses the energies by 0.00 meV per spin, where those energies span 1.9 meV per spin.", "All of one atom's couplings add up to: Mo +1.86 meV. In such a sum each counts as positive where it favours this order. In the model, parallel spins lie 1.7 meV per spin above this order, with the structure held.", "In the model this order is stable against every small turn, so no spiral, canting or other order lies lower.", "In a classical Monte Carlo (UppASD) it orders at 1.4 K, against 7.2 K in mean field. Its couplings of over a twentieth of the strongest join the spins only into chains. The Monte Carlo's figure then rests on what little holds the order together, and on the shape of the sample that was simulated, so it isn't given as a value. Whether and where the real crystal orders would also depend on quantum fluctuations and on the anisotropy, which is left out."]}, "run_times": {"this_property": ["r²SCAN+U single point, 14 runs (spin-polarised): from 21 s (48 atoms, 12 k-points) to 37 s (96 atoms, 6 k-points) on 16 vCPUs (AMD EPYC), summing to 6.5 min.", "UppASD, classical Heisenberg Monte Carlo temperature scan with the model's ground state and spin waves (8 spins and 40 couplings per cell, supercells of some thousands of spins): 40 s on 16 vCPUs (AMD EPYC).", "Together these used 1.9 vCPU-hours."]}}